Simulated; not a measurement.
{"formula": "Hg5Se4S", "space_group": "R3m", "property": "lattice thermal conductivity", "of": {"temperature_K": 300}, "method": {"name": "the phonons' Boltzmann equation by relaxation times, with three-phonon and isotope scattering but none by electrons, and wave-like tunnelling between branches, on forces from r²SCAN+rVV10", "program": "The DFT code and phono3py 4.13, with our own scripts for the force constants", "known_error": "In our tests near 300 K, some in PBEsol, crystals that were too anharmonic for this method or had imaginary modes came out at 0.3 to 4 times the measured value."}, "notes": ["Se and S are ordered here on sites with like surroundings, over which a real sample may mix them at random. The conductivity is the ordered model's. Scattering by disorder is left out, so the disordered alloy's may be several times lower, above all where it mixes unlike masses.", "An element's sites are numbered in the order in which the structure lists them.", "The supercells' electrons are smeared by 0.2 eV, which weakens any anomaly that comes from the Fermi surface.", "Wavevectors q are in the reciprocal axes of the conventional cell.", "The values leave out spin–orbit coupling."], "caution": "Some of these results are doubtful; see the notes after them.", "values": {"conductivity_W_per_m_K": null}, "structure": {"cell": {"a": 4.307, "c": 52.844}, "sites": [["Hg", "3a", 0, 0, 0], ["Hg", "3a", 0, 0, 0.1977], ["Hg", "3a", 0, 0, 0.3956], ["Hg", "3a", 0, 0, 0.5987], ["Hg", "3a", 0, 0, 0.7966], ["Se", "3a", 0, 0, 0.1475], ["Se", "3a", 0, 0, 0.5485], ["Se", "3a", 0, 0, 0.7464], ["Se", "3a", 0, 0, 0.9495], ["S", "3a", 0, 0, 0.3473]], "relaxed_in": "r²SCAN+rVV10", "starting_structure": "a calculated one from the Alexandria database"}, "ground_state": {"method": "r²SCAN+rVV10", "program": "dft", "energy_above_hull_meV_per_atom": 32, "magnetic_order": "none"}, "notes_on_the_results": {"notes": ["The conductivity isn't settled, since the fitted force constants give imaginary phonons, among them one of 4i cm⁻¹ at q = (0, 1/2, 1) (in the Brillouin zone of R3m), moving the atoms mostly perpendicular to c, with 86% of its kinetic energy on Hg (28% on Hg5 and 21% on Hg2) and 14% on Se, which may be the fit's error or a real instability.", "With the imaginary modes simply left out, phono3py gives 0.50 W/(m K) at 300 K, as a mean over directions, with principal values from 0.41 to 0.54. That is by relaxation times and tunnelling, and without four-phonon scattering. It may be far off, and counts as no value. In our test in DFT, five real crystals with modes of up to 110i cm⁻¹ came out at 0.3 to 1.9 times their measured conductivities.", "In r²SCAN+rVV10 the crystal has no gap, or one of under 0.1 eV. Heat that electrons carry, which is most of a good metal's, is left out, and so is their scattering of phonons. In our test, InAs, InSb and black phosphorus, whose calculated gaps are under 0.1 eV, came within 13% of their measured conductivities. Cu, TiC and θ-TaN came within 15% of the lattice's part in published calculations that have that scattering, but W was 4 times as high. Al was about 2 to 3.5 times as high as published even without it. TiN, HfN, TaC and NbC, which were checked for their high values, were 4 to 9 times as high as published lattice parts.", "Its harmonic spectrum, by frozen waves, leaves it unsettled whether any mode is imaginary. The lowest came out at 4i cm⁻¹ at q = (0, 1/2, 1).", "The remaining notes are on the crystal's structure and ground state.", "The ground state's bands, in r²SCAN+rVV10, touch or overlap only slightly, and that functional can close a real gap."]}, "run_times": {"this_property": ["Drawing of randomly displaced supercells: 1 s on 4 vCPUs (AMD EPYC).", "r²SCAN+rVV10 single point, 146 runs: from 26 s (30 atoms, 32 k-points) to 96 s (50 atoms, 24 k-points) on 16 vCPUs (AMD EPYC), summing to 2.1 h.", "phono3py, harmonic phonons, after a fit of force constants to given forces (10 atoms, 867 q-points): 69 s on 16 vCPUs (Intel Xeon).", "phono3py, phonon Boltzmann transport by relaxation times with three-phonon scattering, after a fit of force constants to given forces (10 atoms, 867 q-points): 95 s on 16 vCPUs (Intel Xeon).", "Together these used 34 vCPU-hours."]}}